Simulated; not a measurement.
{"material": "amorphous B₆₉N₃₁ at 2.935 g/cm³", "nominal_atomic_percent": {"B": 69.0, "N": 31.0}, "how_its_cells_were_made": "Learned potentials (NEPs) cooled 6 melts of about 100 atoms (starting temperature 4000 to 4600 K) at 8.8 to 40 K/ps, at the stated density. Of several coolings of each, the amorphous one of lowest energy was annealed by the learned potential PET-MAD. The amorphous ones were 6 from NEP89. VASP, in r²SCAN+rVV10 without spin, then relaxed each glass's atoms at 0 K. Springs hindered gas molecules from forming while it was hot. The density is an input. So fast a quench leaves far more dangling bonds than a real film has, and the composition may really crystallise or unmix.", "cell": "Number 3 of 6. One cell's values scatter about the glass's.", "atoms_in_the_cell": {"B": 69, "N": 31}, "structure": {"method": "A learned potential's quench, last relaxed in r²SCAN+rVV10 by our DFT code.", "cubic_cell_side_angstrom": 8.74, "positions_angstrom": {"B": [[8.09, 8.11, 0.9], [3.06, 2.74, 2.59], [2.67, 0.69, 8.74], [8.21, 0.21, 6.84], [6.8, 6.99, 1.34], [7.99, 1.42, 2.65], [1.87, 3.44, 5.31], [3.99, 3.85, 3.61], [0.3, 3.26, 1.05], [6.83, 5.78, 2.5], [2.38, 4.33, 3.13], [1.03, 5.62, 4.88], [3.33, 7.51, 1.38], [3.85, 3.06, 6.87], [1.52, 2.24, 1.91], [0.0, 3.84, 3.45], [2.16, 5.38, 1.83], [5.09, 0.62, 3.0], [5.47, 5.75, 5.9], [1.62, 8.53, 2.03], [6.65, 2.43, 6.66], [3.45, 4.11, 5.51], [3.66, 5.52, 3.05], [6.82, 2.27, 4.17], [3.72, 8.32, 3.05], [3.46, 6.31, 7.39], [1.83, 7.97, 4.47], [7.48, 4.35, 5.45], [6.97, 1.96, 0.51], [0.67, 1.15, 8.59], [5.7, 4.06, 1.23], [5.47, 7.71, 0.47], [2.38, 5.65, 6.24], [4.91, 1.01, 7.96], [4.97, 1.13, 5.65], [5.75, 7.77, 6.76], [6.73, 7.42, 3.25], [8.48, 2.95, 7.29], [5.8, 5.92, 3.78], [3.85, 2.57, 1.02], [2.69, 7.68, 8.45], [8.01, 5.68, 8.71], [0.63, 6.4, 2.72], [5.1, 4.98, 2.44], [7.69, 8.27, 4.43], [5.85, 2.17, 2.82], [6.75, 5.03, 7.83], [3.85, 6.02, 5.65], [2.3, 1.59, 3.68], [7.93, 6.6, 6.37], [2.27, 7.46, 6.84], [5.08, 3.63, 4.93], [1.02, 7.36, 8.02], [5.11, 8.07, 4.18], [8.7, 1.89, 5.05], [2.41, 1.06, 6.21], [3.76, 5.78, 1.42], [4.48, 0.12, 1.53], [5.03, 3.27, 8.04], [4.18, 6.74, 0.19], [2.13, 3.69, 1.2], [2.12, 2.99, 7.62], [4.12, 5.14, 8.56], [6.18, 8.52, 1.86], [3.35, 3.66, 8.52], [8.62, 4.84, 1.21], [0.81, 5.16, 6.73], [1.67, 6.92, 1.09], [4.09, 6.71, 4.11]], "N": [[8.06, 7.99, 5.83], [3.92, 1.51, 6.56], [0.48, 7.63, 1.83], [2.23, 8.41, 5.76], [5.6, 8.47, 7.94], [8.46, 5.44, 5.56], [7.95, 3.22, 4.54], [4.03, 1.18, 0.49], [5.84, 2.29, 5.32], [1.87, 1.5, 7.66], [5.57, 4.54, 8.55], [6.43, 6.4, 6.74], [7.36, 0.72, 1.45], [0.12, 2.61, 2.43], [8.04, 0.93, 4.04], [1.29, 4.27, 4.15], [1.57, 0.96, 1.12], [6.07, 4.81, 4.95], [0.14, 6.24, 7.64], [0.01, 8.57, 8.22], [2.27, 0.13, 3.36], [5.38, 8.49, 5.55], [5.97, 2.07, 7.98], [8.28, 5.17, 2.64], [1.13, 6.81, 4.05], [1.02, 3.66, 6.88], [6.19, 2.78, 1.51], [1.67, 1.96, 5.02], [7.26, 3.82, 6.87], [8.1, 1.66, 6.44], [8.44, 2.38, 8.72]]}}, "density": {"method": "It's an input.", "g_per_cm3": 2.94}, "pressure": {"method": "The static pressure at that density, in r²SCAN+rVV10 by our DFT code.", "known_error": "It was within 1.5 GPa of VASP's in 19 films. It depends on the quench, and isn't a prediction of a deposited film's stress.", "gpa": 9.6}, "thermal_conductivity": {"method": "Calculated by the harmonic theory of Allen and Feldman, in r²SCAN+rVV10 without spin, by our plane-wave PAW DFT code. That relaxed the cell's atoms again at its volume, to 0.003 eV/Å, and found its force constants by perturbation theory, at 500 eV and the k-point (¼, ¼, ¼). They were interpolated to 4×4×4 wavevectors, with the long-ranged forces of the Born charges. A mode's diffusivity sums its couplings to the others by the heat flux, and we gave that sum's delta function a Gaussian's standard deviation of 2.4 meV, which is four spacings of the lower half of the modes. The modes have Bose–Einstein statistics, and the structure is frozen at every temperature. Anharmonicity, the long free paths of sound waves, any electrons' heat and a film's interfaces are left out.", "known_error": "It failed its check, and can read far too low. For 17 films of silicon nitride, silicon and carbon at room temperature, it gave a median 0.7 of the measured value, and 0.4 to 1.0 for eight in ten. It told them apart no better than one constant does. Hydrogenated silicon came out at a third of the measured value, and a bulk diamond-like carbon at under a tenth. Three carbon films read 0.8 to 1.5 at room temperature, and 0.4 to 0.9 at 100 K.", "cautions": ["Some of these results are doubtful; see the notes after them."], "at_300_k_w_per_m_k": 2.06, "along_x_y_and_z_at_300_k_w_per_m_k": [1.74, 2.18, 2.26], "by_temperature_w_per_m_k": {"100 K": 0.476, "150 K": 0.919, "200 K": 1.36, "250 K": 1.74, "300 K": 2.06, "400 K": 2.53, "500 K": 2.82, "600 K": 3.02}, "notes_on_the_results": {"cautions": ["In this cell, halving or doubling the Gaussian changes the value at 100 K by 29%."]}}, "dielectric_response": {"method": "Perturbation theory in r²SCAN+rVV10 by our DFT code, on a shifted 2×2×2 mesh, with the ions' part from the harmonic modes at Γ. One soft mode can dominate that part in a cell.", "known_error": "These weren't checked against measurements, and defect levels in a quenched cell's gap can inflate them. In 16 cells the electronic constant was a median 7% above that of a method in VASP, and the static one 11%.", "electronic_dielectric_constant": 10.3, "static_dielectric_constant": 16.7, "mean_born_charges_e": {"B": 1.08, "N": -2.4}}, "run_times": ["r²SCAN+rVV10 relaxation, perturbation theory with a field and Allen–Feldman sums in our DFT code (100 atoms): 310 s on 16 vCPUs (AMD EPYC)."]}